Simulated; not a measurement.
{"formula": "HfTa4Ru5", "space_group": "P4/mmm", "property": "magnetic ground state among collinear orders", "method": {"name": "r²SCAN", "program": "dft", "known_error": "On metals with no moment on V to Ni or in an f shell in our tests, it told rightly whether a magnet has a net moment or is an antiferromagnet in 4 of 7, gave moments to 7 of 18 that have no magnetic order, and made weak magnets' moments several times too large. Its competing phases and elements may have used any of our builds. Put on one zero, their energies agreed within 0.13 meV per atom in nine of ten, but about one magnetic run in fifty ended in another state."}, "notes": ["The moments are spins alone, and a site's is that within a sphere whose radius is about 0.4 of its atom's shortest bond.", "A label such as Ru1 counts that element's sites, in the structure's order.", "The values with spin–orbit coupling rest on a further run, with no atom moved and the spins started along c. All the others leave it out.", "The polarisation is averaged over about 0.1 eV."], "values": {"magnetic_order": "ferrimagnetic", "kind_of_order_is_decided_in_this_method": true, "net_moment_μB_per_formula_unit": 0.08, "magnetisation_T": 0.006, "site_moments_μB": {"Ru1": 0.25, "Ru2": -0.18, "Ru3": 0.06}, "spin_polarisation_at_fermi_level_percent": 3, "with_spin_orbit": {"sizes_of_spin_moments_μB": {"Ru": {"from": 0.09, "to": 0.3}}, "net_spin_moment_μB_per_formula_unit": 0.23}, "without_it_on_the_same_k_points": {"sizes_of_spin_moments_μB": {"Ru": {"from": 0.1, "to": 0.32}}, "net_spin_moment_μB_per_formula_unit": 0.26}}, "structure": {"cell": {"a": 3.086, "c": 16.758}, "sites": [["Hf", "1a", 0, 0, 0], ["Ta", "2g", 0, 0, 0.2005], ["Ta", "2g", 0, 0, 0.4002], ["Ru", "1d", 0.5, 0.5, 0.5], ["Ru", "2h", 0.5, 0.5, 0.106], ["Ru", "2h", 0.5, 0.5, 0.3003]], "relaxed_in": "r²SCAN", "starting_structure": "a calculated one from the Alexandria database"}, "ground_state": {"method": "r²SCAN", "program": "dft", "energy_above_hull_meV_per_atom": 75}, "notes_on_the_results": {"notes": ["Spins are parallel out to 6.17 Å, and opposed in all of the Ru1–Ru2 pairs at 6.60 Å and in none of the Ru1–Ru1 pairs at 6.90 Å. DFT often gives a metal weak moments that the real one lacks, so this one's may not be real.", "This is the lowest state found from 38 collinear starts. With the two compared states relaxed and with the full k-points, this state lies 14.8 meV per magnetic atom below parallel spins. The atoms that count as magnetic here are 3/5 of the Ru."]}}